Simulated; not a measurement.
{"formula": "Al2Ti5N3", "space_group": "R-3m", "property": "plasma frequency and Fermi velocity", "method": {"name": "r²SCAN", "program": "The DFT code and BoltzTraP2 26.3.1", "known_error": "In our tests on 28 metals, its plasma frequencies missed the measured ones by 13% in the median and were mostly too high, most of all in the magnets Fe and FeSn, at 1.7 and 2.6 times the measured."}, "notes": ["BoltzTraP2 interpolated the bands from 1260 irreducible k-points. The sums over the Fermi surface are at 300 K, without spin–orbit coupling. The plasma frequency is Drude's, unscreened. All electrons are taken to have one mean free path λ, which isn't calculated. Correlations that make electrons heavier are left out."], "values": {"plasma_frequency_eV": 2.9, "rms_fermi_velocity_1e5_m_per_s": 2.77, "resistivity_times_mean_free_path_1e-16_ohm_m2": 17.6, "lowest_plasma_frequency_eV": 2.23, "highest_plasma_frequency_eV": 3.18, "resistivity_times_mean_free_path_along_best_axis_1e-16_ohm_m2": 14.6, "resistivity_times_mean_free_path_along_worst_axis_1e-16_ohm_m2": 29.6}, "structure": {"cell": {"a": 2.98, "c": 48.135}, "sites": [["Al", "6c", 0, 0, 0.0959], ["Ti", "3a", 0, 0, 0], ["Ti", "6c", 0, 0, 0.1909], ["Ti", "6c", 0, 0, 0.2837], ["N", "3b", 0, 0, 0.5], ["N", "6c", 0, 0, 0.3592]], "relaxed_in": "r²SCAN", "starting_structure": "a calculated one, made by putting other elements into a structure from the Materials Project or the Crystallography Open Database and relaxing it with the learned potential PET-OMat"}, "ground_state": {"method": "r²SCAN", "program": "dft", "energy_above_hull_meV_per_atom": 9, "magnetic_order": "none"}, "notes_on_the_results": {"notes": ["The plasma frequency is 3.18 eV in the ab plane and 2.23 along c, with a root mean square of 2.90. On their own k-mesh, these sums have 0.51 states per eV and atom at the Fermi level.", "The resistivity times λ is 14.6 × 10⁻¹⁶ Ω m² in the ab plane and 29.6 along c, with a harmonic mean of 17.6."]}, "run_times": {"this_property": ["r²SCAN single point with band energies (10 atoms, 338 k-points, bands at 65 k-points): 21 s on 4 vCPUs (Intel Xeon).", "r²SCAN single point with band energies, 6 runs (10 atoms, 338 k-points): from 7 s (bands at 196 k-points) to 26 s (bands at 1,260 k-points) on 16 vCPUs (AMD EPYC), summing to 74 s.", "BoltzTraP2, band interpolation and Boltzmann transport, 4 runs (10 atoms): from 3 s (6 bands, 65 irreducible k-points) to 6 s (7 bands, 1,260 irreducible k-points) on 4 vCPUs (AMD EPYC), summing to 16 s.", "Together these used 22 vCPU-minutes."]}}